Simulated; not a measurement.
{"material": "amorphous SiO₂/largely crystalline HfO₂ with an oxide layer of 75% Ag and 25% Mg", "family": "dipole layers between amorphous silica and largely crystalline hafnia", "design": {"dopant": "Mg", "codopant": "Ag", "share": 75}, "added_cations_1e14_per_cm2": {"Ag": 5.44, "Mg": 1.81}, "method": "Learned potentials made this structure. NEP89 quenched the two films, and PET-MAD relaxed them, and then, with every mass set to 25 u, melted the middle of the stack at 5000 K, held it at 3200 K for 4.5 ps, cooled it to 1400 K in 9 ps and then to 100 K, and relaxed it. r²SCAN at 500 eV (PAW, Γ point, dipole correction) then relaxed it for up to 12 steps, towards 0.12 eV/Å. Atoms tagged 0 stayed where the potentials put them, and those tagged 2 moved as one body. The undoped stacks' and crystalline oxides' values were calculated beforehand in the DFT code, with the same PAW files. A threshold shift is the vacuum step of a blank, which is the same stack with a layer of HfO₂, less this stack's.", "check_against_measurements": "This method missed its check: for six elements, differences between mean shifts were 0.32 V off, where 0.25 was allowed and predicting no change gives 0.44. That supports a large change's direction, and not its size. The other quantities are unchecked. No measured shift was compared for Ag.", "limits": "There is no silicon channel, gate metal or fixed charge, and the layer was put at the interface by hand. The potentials have no explicit long-range electrostatics. PET-MAD's energies favour large dipoles more than r²SCAN's do, so it probably exaggerates differences between layers. The slab's free faces can set its gap. The melt's height is fixed by an assumed volume for each oxide, which the added thickness mostly repeats.", "note": "This is one small glass. Its step scatters from glass to glass by 0.6 to 1.2 V, depending on the layer, so only the mean of many is a prediction. A state's shares are as the DFT code divides it among the atoms, and another division would give other shares.", "zero_of_the_shifts": "The blank only adds HfO₂ to HfO₂, which should shift nothing, yet its vacuum step lies 0.26 ± 0.05 V from that of the stack with no layer, for an unknown cause. So the zero of these shifts is unsure by about that much, and those from the blank were mostly more negative than the measured ones.", "threshold_shift_of_all_cells_V": {"mean": -0.831, "standard_error": 0.078, "cells": 123, "mean_from_the_stack_with_no_layer": -0.569}, "r2SCAN": {"vacuum_step_hafnia_less_silica_eV": -0.423, "slab_gap_eV": 2.291, "highest_filled_state_shares": {"O": 0.39, "Si": 0.01, "Hf": 0.02, "Ag": 0.57, "Mg": 0.01}, "lowest_empty_state_shares": {"O": 0.38, "Si": 0.02, "Hf": 0.04, "Ag": 0.55, "Mg": 0.0}, "threshold_shift_V": -1.963, "largest_force_left_eV_per_angstrom": 0.066, "dopants": {"Ag": {"effective_coordination_number": 2.47, "oxygen_bond_angstrom": 2.22, "share_of_its_oxygens_on_Si": 0.5, "share_of_its_oxygens_on_Hf": 0.79}, "Mg": {"effective_coordination_number": 3.7, "oxygen_bond_angstrom": 1.995, "share_of_its_oxygens_on_Si": 0.33, "share_of_its_oxygens_on_Hf": 0.67}}, "Si_O_Si_bridges": 43, "oxygens_on_one_Si": 10, "O_O_bonds": 0}, "structure_from_the_learned_potentials": {"cell_angstrom": [10.5, 10.5, 29.0], "elements": "O Si Si Si O O O Si O O O Si Si O Si O Si Si Si O Si O O Si O O O Si Si O O O O O Si O O Si O O Si O O O O Si O O Si O O O O Si O Si O O O Si Si O O Si O O O O O O O O Hf O O Hf O O O O Hf O O Hf Hf O Hf O O O Hf O Hf O O O O O Hf O Hf O O O Hf O O Hf O O Hf Hf O O Hf O O O O Hf Hf O O O O Hf O Hf O O Hf O O O Hf O O O Hf O Hf O O Hf O O Ag Ag Ag Ag Ag Mg O Mg Ag O O", "tags": "1110001111100100011011100101100111000101100000110010101100000111001000012121221112122112221111122121211122121111212222112211112222121122222211211111111111111", "positions_angstrom": [[3.724, 2.563, 15.338], [3.745, 3.864, 14.385], [6.391, 7.364, 9.472], [1.159, 3.825, 6.283], [6.919, 7.622, 6.298], [6.469, 1.469, 6.52], [10.264, 4.03, 10.144], [8.276, 3.149, 12.334], [2.298, 0.305, 14.134], [0.51, 9.931, 11.258], [10.043, 9.392, 13.47], [8.874, 3.632, 6.608], [10.361, 4.846, 8.783], [1.46, 7.708, 14.561], [3.841, 4.795, 6.086], [1.033, 4.197, 7.869], [7.846, 0.888, 7.197], [7.451, 0.76, 10.402], [4.64, 9.792, 10.28], [4.77, 3.497, 5.687], [7.886, 6.348, 11.887], [10.013, 1.395, 10.097], [0.09, 9.198, 16.206], [8.081, 8.376, 7.182], [1.217, 0.791, 8.519], [7.641, 2.245, 11.089], [1.856, 8.238, 7.7], [0.019, 8.47, 14.768], [0.33, 0.048, 9.664], [8.982, 2.022, 6.901], [10.392, 9.069, 9.152], [6.788, 6.62, 13.042], [5.362, 8.32, 10.281], [7.651, 2.727, 13.715], [2.26, 1.358, 7.417], [3.602, 4.779, 7.686], [3.718, 9.927, 8.91], [9.529, 9.198, 11.943], [2.317, 4.683, 5.494], [8.344, 10.131, 11.282], [2.788, 3.758, 11.406], [7.567, 8.204, 8.742], [1.594, 2.268, 6.268], [10.159, 4.002, 5.656], [4.715, 6.122, 5.765], [6.066, 3.047, 6.571], [3.276, 3.324, 12.89], [8.357, 4.794, 12.094], [0.318, 7.854, 8.176], [0.245, 6.421, 8.949], [3.639, 9.924, 11.531], [8.157, 9.908, 6.641], [3.942, 3.75, 10.23], [4.162, 3.597, 8.628], [9.909, 2.766, 12.354], [5.944, 5.929, 14.273], [7.372, 3.883, 6.046], [3.384, 2.216, 8.229], [7.768, 0.681, 8.783], [3.17, 9.232, 7.534], [5.41, 7.195, 6.775], [1.962, 5.096, 11.366], [7.106, 6.336, 10.468], [0.13, 2.672, 10.904], [5.585, 6.609, 8.29], [2.811, 0.039, 6.64], [5.865, 0.364, 10.451], [9.612, 7.793, 7.055], [8.996, 4.578, 7.931], [4.389, 8.449, 6.843], [5.712, 3.369, 8.142], [6.985, 5.598, 15.451], [4.215, 0.116, 23.077], [4.178, 5.231, 19.402], [5.687, 0.117, 21.692], [0.424, 9.504, 18.141], [2.922, 8.873, 23.449], [8.207, 7.115, 21.498], [6.876, 10.376, 17.883], [7.169, 7.639, 17.431], [0.549, 5.128, 18.047], [8.21, 3.616, 21.499], [9.812, 0.608, 18.397], [4.215, 3.616, 23.08], [6.799, 5.369, 21.984], [4.295, 1.894, 18.875], [3.175, 0.576, 15.792], [5.682, 7.117, 21.69], [0.116, 1.866, 23.5], [0.115, 8.868, 23.503], [7.945, 3.631, 19.299], [1.654, 5.468, 19.809], [8.523, 6.42, 16.303], [7.191, 1.802, 19.864], [9.396, 6.416, 18.178], [2.962, 0.117, 21.492], [5.363, 8.865, 23.505], [1.764, 9.032, 19.678], [9.467, 3.616, 23.08], [5.155, 0.439, 16.282], [1.548, 5.371, 21.978], [9.828, 3.793, 18.907], [9.294, 7.415, 14.847], [1.833, 6.841, 17.559], [1.552, 1.868, 21.977], [0.431, 7.12, 21.687], [6.92, 8.856, 19.944], [6.802, 1.866, 21.985], [1.895, 1.87, 19.921], [2.019, 3.771, 17.724], [3.106, 0.268, 19.398], [7.974, 7.257, 19.341], [5.687, 3.617, 21.693], [4.386, 7.063, 17.459], [1.551, 8.869, 21.976], [0.436, 0.118, 21.687], [0.114, 5.368, 23.503], [5.36, 5.368, 23.506], [4.343, 9.19, 18.924], [3.132, 3.529, 19.35], [9.465, 7.117, 23.08], [8.213, 0.11, 21.5], [7.167, 5.422, 19.816], [2.106, 0.284, 17.57], [7.138, 3.178, 17.583], [8.135, 10.478, 19.368], [2.96, 3.619, 21.496], [9.47, 0.114, 23.079], [8.173, 5.369, 23.454], [8.176, 1.869, 23.455], [5.422, 8.965, 17.293], [2.92, 5.373, 23.449], [2.852, 5.096, 15.002], [10.026, 4.97, 16.199], [6.8, 8.867, 21.983], [2.955, 7.126, 21.494], [0.434, 3.619, 21.688], [2.923, 1.87, 23.449], [4.212, 7.119, 23.078], [5.364, 1.866, 23.506], [3.101, 7.052, 15.875], [3.654, 9.019, 15.999], [8.173, 8.866, 23.456], [3.208, 6.906, 19.181], [9.404, 8.779, 19.266], [9.021, 7.606, 11.808], [4.212, 8.574, 13.167], [6.242, 1.57, 14.797], [0.558, 4.363, 14.339], [0.405, 2.225, 17.36], [8.359, 3.264, 15.765], [5.96, 1.638, 17.808], [4.831, 7.057, 14.638], [2.112, 0.368, 12.28], [1.705, 6.489, 12.838], [5.206, 4.512, 14.004], [1.739, 2.398, 11.122]]}, "structure_after_r2SCAN": {"cell_angstrom": [10.5, 10.5, 29.0], "elements": "O Si Si Si O O O Si O O O Si Si O Si O Si Si Si O Si O O Si O O O Si Si O O O O O Si O O Si O O Si O O O O Si O O Si O O O O Si O Si O O O Si Si O O Si O O O O O O O O Hf O O Hf O O O O Hf O O Hf Hf O Hf O O O Hf O Hf O O O O O Hf O Hf O O O Hf O O Hf O O Hf Hf O O Hf O O O O Hf Hf O O O O Hf O Hf O O Hf O O O Hf O O O Hf O Hf O O Hf O O Ag Ag Ag Ag Ag Mg O Mg Ag O O", "tags": "1110001111100100011011100101100111000101100000110010101100000111001000012121221112122112221111122121211122121111212222112211112222121122222211211111111111111", "positions_angstrom": [[3.654, 2.786, 15.286], [3.674, 4.06, 14.306], [6.379, 7.384, 9.47], [1.159, 3.825, 6.283], [6.919, 7.622, 6.298], [6.469, 1.469, 6.52], [10.225, 4.058, 10.147], [8.247, 3.228, 12.269], [2.158, 0.572, 14.037], [0.474, 9.999, 11.228], [9.938, 9.575, 13.417], [8.874, 3.632, 6.608], [10.361, 4.846, 8.783], [1.358, 7.857, 14.422], [3.841, 4.795, 6.086], [1.033, 4.197, 7.869], [7.846, 0.888, 7.197], [7.41, 0.826, 10.38], [4.631, 9.826, 10.275], [4.77, 3.497, 5.687], [7.886, 6.42, 11.862], [9.984, 1.432, 10.033], [0.019, 9.389, 16.082], [8.081, 8.376, 7.182], [1.217, 0.791, 8.519], [7.605, 2.327, 11.019], [1.856, 8.238, 7.7], [-0.067, 8.626, 14.676], [0.295, 0.066, 9.64], [8.982, 2.022, 6.901], [10.392, 9.069, 9.152], [6.767, 6.73, 12.98], [5.371, 8.365, 10.271], [7.571, 2.836, 13.628], [2.26, 1.358, 7.417], [3.602, 4.779, 7.686], [3.718, 9.927, 8.91], [9.483, 9.287, 11.902], [2.317, 4.683, 5.494], [8.293, 10.204, 11.25], [2.73, 3.847, 11.345], [7.567, 8.204, 8.742], [1.594, 2.268, 6.268], [10.159, 4.002, 5.656], [4.715, 6.122, 5.765], [6.066, 3.047, 6.571], [3.164, 3.471, 12.848], [8.38, 4.875, 12.077], [0.318, 7.854, 8.176], [0.245, 6.421, 8.949], [3.61, 9.997, 11.504], [8.157, 9.908, 6.641], [3.928, 3.771, 10.218], [4.162, 3.597, 8.628], [9.854, 2.773, 12.315], [5.892, 6.058, 14.196], [7.372, 3.883, 6.046], [3.384, 2.216, 8.229], [7.768, 0.681, 8.783], [3.17, 9.232, 7.534], [5.41, 7.195, 6.775], [1.935, 5.198, 11.226], [7.098, 6.353, 10.45], [0.084, 2.688, 10.877], [5.585, 6.609, 8.29], [2.811, 0.039, 6.64], [5.826, 0.431, 10.422], [9.612, 7.793, 7.055], [8.996, 4.578, 7.931], [4.389, 8.449, 6.843], [5.712, 3.369, 8.142], [6.912, 5.69, 15.371], [4.126, 0.43, 22.9], [4.059, 5.532, 19.255], [5.598, 0.431, 21.515], [0.341, 9.746, 18.004], [2.833, 9.188, 23.272], [8.118, 7.429, 21.321], [6.837, 10.666, 17.679], [7.076, 7.893, 17.258], [0.446, 5.411, 17.915], [8.121, 3.93, 21.322], [9.752, 0.873, 18.217], [4.126, 3.931, 22.903], [6.71, 5.683, 21.807], [4.2, 2.197, 18.689], [3.078, 0.808, 15.667], [5.593, 7.432, 21.513], [0.027, 2.18, 23.323], [0.026, 9.182, 23.326], [7.855, 3.939, 19.136], [1.546, 5.769, 19.647], [8.409, 6.614, 16.194], [7.104, 2.099, 19.676], [9.31, 6.704, 18.037], [2.873, 0.432, 21.314], [5.274, 9.179, 23.328], [1.7, 9.306, 19.523], [9.378, 3.93, 22.903], [5.07, 0.663, 16.127], [1.46, 5.685, 21.801], [9.741, 4.068, 18.764], [9.188, 7.594, 14.741], [1.733, 7.138, 17.408], [1.463, 2.183, 21.8], [0.342, 7.434, 21.51], [6.828, 9.168, 19.754], [6.713, 2.181, 21.808], [1.804, 2.185, 19.737], [1.912, 4.069, 17.541], [3.019, 0.582, 19.235], [7.878, 7.564, 19.182], [5.598, 3.932, 21.516], [4.288, 7.363, 17.355], [1.462, 9.183, 21.799], [0.347, 0.432, 21.51], [0.024, 5.682, 23.326], [5.271, 5.682, 23.329], [4.28, 9.565, 18.734], [3.028, 3.824, 19.168], [9.376, 7.431, 22.903], [8.124, 0.425, 21.322], [7.078, 5.728, 19.644], [2.01, 0.533, 17.418], [7.05, 3.491, 17.419], [8.064, 10.786, 19.188], [2.871, 3.933, 21.319], [9.381, 0.429, 22.902], [8.084, 5.683, 23.276], [8.087, 2.183, 23.278], [5.368, 9.244, 17.134], [2.831, 5.687, 23.272], [2.794, 5.319, 14.879], [9.926, 5.199, 16.077], [6.711, 9.181, 21.806], [2.866, 7.44, 21.317], [0.345, 3.933, 21.51], [2.834, 2.184, 23.272], [4.123, 7.433, 22.901], [5.274, 2.181, 23.329], [3.029, 7.284, 15.769], [3.584, 9.246, 15.786], [8.084, 9.18, 23.279], [3.089, 7.202, 19.052], [9.319, 9.066, 19.122], [9.009, 7.688, 11.76], [4.139, 8.685, 13.143], [6.245, 1.639, 14.684], [0.547, 4.427, 14.342], [0.307, 2.488, 17.135], [8.362, 3.379, 15.646], [5.885, 1.933, 17.65], [4.813, 7.211, 14.585], [2.091, 0.506, 12.191], [1.616, 6.57, 12.73], [5.125, 4.676, 13.856], [1.702, 2.463, 11.075]]}, "run_times": ["melt and quench of 2 cells with the learned potential PET-MAD, 64 runs (157 atoms): 2,581 to 6,597 s each on 4 vCPUs (AMD EPYC, Intel Xeon).", "r²SCAN relaxation, 125 runs (157 atoms): 120 to 1,118 s each on 16 vCPUs (AMD EPYC, Intel Xeon).", "HSE06 single point, 4 runs (157 atoms): 373 to 488 s each on 16 vCPUs (AMD EPYC)."]}